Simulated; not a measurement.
{"fragment": "SiHOC(CH3)(CHC(CH3)(O))", "formula": "SiC5H8O2", "face": "Ni(111)", "about": "Part of a network of reactions for the thermal atomic layer deposition of Ni on itself. The slab was cut from the crystal at rev-vdW-DF2's lattice (a = 3.497 Å), and is 6.1 Å thick, with its lowest 50% of atoms held. It's a magnet in rev-vdW-DF2, with up to 0.7 μB on an atom, and the learned potentials that proposed its structures take no spin. In rev-vdW-DF2's tests of this slab with Cl, CO and an adatom, a finer k-mesh than the energies' moved an energy of adsorption by up to 0.01 eV (0.8%), a wider cell (where the site was the same) by 0.007 eV (0.4%), and more held layers by 0.01 eV (0.6%), where the percentages are of those energies' mean size. r²SCAN+rVV10 makes the clean slab a stronger magnet than rev-vdW-DF2 does (0.81 μB an atom against 0.65), and can stand apart on it: counted from CH₄ and H₂, it puts a C atom 0.48 eV higher, against at most 0.13 on the pure metals without spin.", "method": "Plane-wave PAW DFT. rev-vdW-DF2 made the structures and vibrations, from starts that learned potentials proposed, and r²SCAN+rVV10, optB88-vdW and RPBE are single points on those structures. optB88-vdW is close kin to rev-vdW-DF2, so their agreement shows little, and RPBE has no dispersion, so it binds large fragments too weakly. A star marks what is adsorbed. Each fragment is alone in its cell on a clean face, where a film that grows is crowded and rough. Energies are electronic, with no zero-point energy unless they say so. The slab is Ni64, with its lowest 32 atoms held, in a cell of 0.85 nm² by 22.5 Å, with a dipole correction. Its k-mesh is 2×2 shifted for structures and 3×3 shifted for energies, which are extrapolated from a Gaussian smearing of 0.2 eV. Each energy had a search for lower electronic states. rev-vdW-DF2's also tested for a magnet, and the other methods have spin only where it found one. Free molecules and solids were relaxed in rev-vdW-DF2 too, in cells and meshes of their own, and each method has one cutoff for them and the slab. Atoms count as bonded within 1.22 times the sum of their covalent radii plus 0.1 Å, and hollows of different stacking aren't told apart. Wavenumbers are with the slab held still, so by the reduced mass the stretch of a bond to one of its atoms is too low, by up to about half where that atom is much the lighter.", "search": "The learned potential PET-MAD relaxed 112 starts, which were made by docking it at random sites. It then tried 96 changes to the lowest. Another learned potential relaxed 144 more starts. DFT relaxed 5 of the proposed structures.", "known_errors": ["Against 9 binding energies of H, O and small molecules on Ru, Rh and Ir, derived from measurements, the mean absolute error was 0.33 eV (29% of the mean size) in rev-vdW-DF2, 0.49 (43%) in r²SCAN+rVV10, 0.33 (29%) in optB88-vdW and 0.29 (25%) in RPBE. In rev-vdW-DF2, all of them were too strong. RPBE's error is mostly that of NH₃ and two alkanes, which it binds too weakly or not at all. In rev-vdW-DF2, 7 differences between them of over 0.2 eV (0.61 on average) were 25% off, and 100% had the right sign. So rev-vdW-DF2 missed our pass mark (0.2 eV and 25%, with differences under 50% off and 85% right in sign). Trends between faces are barely tested. No measured case had a halogen, a precursor or a large ligand, or was on Mo or a compound.", "A random 75 early fragments were searched again, about three times as hard and from another seed. In rev-vdW-DF2 that found a state over 0.1 eV lower (3% of a mean formation energy) in 6 of them, by at most 0.8 eV. The larger ones among them had had about 50 to 65 starts on PET-MAD, where later ones have 112."], "first_starts_that_became_something_else_on_PET-MAD": {"SiOC(CH3)(CHC(CH3)(O))* + H*": 13, "cyclo[C(CH3)(CHC(CH3)(O))OSi]* + H*": 11, "cyclo[C(CH3)CHC(CH3)OSiHO]*": 6, "cyclo[C(CH3)CHC(CH3)OSiO]* + H*": 2, "others": 2}, "formation_energy_eV": {"reaction": "5 CH4(g) + 2 H2O(g) + SiH4(g) → SiHOC(CH3)(CHC(CH3)(O))* + 10 H2(g)", "rev-vdW-DF2": 2.64, "r²SCAN+rVV10": 2.96, "optB88-vdW": 2.63, "RPBE": 5.79, "range": "3.16 eV, 90% of their mean size (0.33 eV without RPBE)", "signs": "agree"}, "in_rev-vdW-DF2": {"bonded": "C to 1 Ni (×2); O to 2 Ni; C to 2 Ni; Si to 3 Ni", "bonds_to_the_slab_Å": {"C5–Ni(s)": [2.0], "O6–Ni(s)": [1.98, 2.09], "C7–Ni(s)": [2.13, 2.27], "C9–Ni(s)": [2.02], "Si15–Ni(s)": [2.2, 2.23, 2.55]}, "own_bonds_Å": {"C1–C5": 1.5, "C5–O6": 1.36, "C5–C7": 1.47, "C7–C9": 1.47, "C9–C10": 1.51, "C9–O14": 1.39, "O14–Si15": 1.7, "Si15–H16": 1.5}, "bader_charge_e": -0.18, "bader_charges_e": {"C1": 0.03, "C5": 0.51, "O6": -1.03, "C7": -0.18, "C9": 0.45, "C10": 0.03, "O14": -1.3, "Si15": 1.76}, "work_function_eV": {"clean": 5.33, "with_it": 4.5}, "d_band_centre_of_the_bonded_atoms_when_clean_eV": -1.46, "moment_of_the_cell_μB": {"clean": 41.45, "with_it": 39.13}, "largest_move_of_a_slab_atom_Å": 0.21, "wavenumbers_cm-1": "76 99 110 124 172 181 192 211 242 254 276 308 323 359 370 440 480 485 524 581 676 763 771 875 927 972 982 990 1006 1063 1154 1179 1225 1298 1342 1346 1405 1408 1415 1420 2094 2642 2899 2920 2969 2984 3012 3089", "poses_and_their_eV_above_it_on_the_structures_mesh": [["C to 1 Ni (×2); O to 2 Ni; C to 2 Ni; Si to 3 Ni", 0.0], ["C to 1 Ni (×3); O to 2 Ni; Si to 3 Ni", 0.16]], "structure_Å": "C1 0.00 0.00 2.96; H2 -0.34 0.38 3.94; H3 0.26 -1.05 3.07; H4 0.89 0.58 2.66; C5 -1.10 0.22 1.96; O6 -1.27 1.53 1.63; C7 -2.26 -0.66 1.80; H8 -3.23 -0.09 1.87; C9 -2.40 -2.07 2.19; C10 -3.68 -2.46 2.91; H11 -3.58 -2.19 3.98; H12 -3.83 -3.55 2.85; H13 -4.56 -1.96 2.49; O14 -1.31 -2.72 2.76; Si15 -0.26 -3.64 1.79; H16 0.58 -4.18 2.91; Ni(s) -1.08 -0.36 0.05; Ni(s) -2.39 1.92 0.05; Ni(s) 0.10 1.88 0.09; Ni(s) -3.61 -0.27 0.02; Ni(s) -2.39 -2.44 0.21; Ni(s) -1.15 -4.60 0.03; Ni(s) 1.33 -4.55 0.02; Ni(s) 0.17 -2.44 -0.03"}, "run_times": ["a search for a fragment's poses with the learned potential PET-MAD (80 atoms): 676 s on 16 vCPUs (Intel Xeon).", "relaxations with a learned potential, and not DFT (80 atoms): 25 s on one shared H100.", "rev-vdW-DF2 relaxation of a slab, 6 runs (64 to 80 atoms): 78 to 746 s each on 16 vCPUs (AMD EPYC, Intel Xeon).", "rev-vdW-DF2 single point on a slab, with a search for lower electronic states, 3 runs (64 to 80 atoms): 145 to 468 s each on 16 vCPUs (AMD EPYC, Intel Xeon).", "r²SCAN+rVV10 single point on a slab, with a search for lower electronic states, 2 runs (64 to 80 atoms): 550 to 1,239 s each on 16 vCPUs (Intel Xeon).", "optB88-vdW single point on a slab, with a search for lower electronic states, 2 runs (64 to 80 atoms): 158 to 183 s each on 16 vCPUs (AMD EPYC).", "RPBE single point on a slab, with a search for lower electronic states, 2 runs (64 to 80 atoms): 270 to 316 s each on 16 vCPUs (Intel Xeon).", "rev-vdW-DF2 force constants of an adsorbate by finite differences in the DFT code, 3 runs (80 atoms): 874 to 1,674 s each on 16 vCPUs (AMD EPYC, Intel Xeon)."]}